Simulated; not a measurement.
{"formula": "AlPSe3S", "space_group": "P1", "property": "surface energy and band edges", "of": {"face": "(0 0 1)", "terminations": ["P, with SeS at 1.12 Å beneath it as cut", "2 Se, with Al at 1.15 Å beneath it as cut"]}, "method": {"name": "r²SCAN+rVV10 on a slab", "program": "dft"}, "notes": ["The cut breaks 6.1 P–Se (2.21 to 2.22 Å) bonds per nm², for the two new faces together.", "The slab's two sides differ, so its energy and stress are their means, and any pair of numbers is in the order of the terminations.", "The slab is bare and stoichiometric. A learned potential (PET-OMat) chose its cut.", "The remaining notes are on the crystal's structure and ground state.", "The gap in r²SCAN+rVV10 is typically 20 to 30% too narrow, by our tests."], "caution": "Some of these results are doubtful; see the notes after them.", "values": {"mean_surface_energy_J_per_m2": null, "ionisation_energy_eV": null, "electron_affinity_eV": null}, "structure": {"cell": {"a": 5.7, "b": 5.774, "c": 6.051, "alpha": 61.62, "beta": 62.75, "gamma": 89.98}, "sites": [["Al", "1a", 0, 0, 0], ["P", "1a", 0.7588, 0.2481, 0.5092], ["Se", "1a", 0.1212, 0.1493, 0.2516], ["Se", "1a", 0.4078, 0.8826, 0.7619], ["Se", "1a", 0.6384, 0.5944, 0.2527], ["S", "1a", 0.8559, 0.345, 0.7494]], "relaxed_in": "r²SCAN+rVV10", "starting_structure": "a calculated one from the Open Quantum Materials Database", "slab": {"atoms": 36, "thickness_A": 27.3, "surface_cell": {"a": 5.7, "b": 5.77, "gamma": 90.0}}}, "ground_state": {"method": "r²SCAN+rVV10", "program": "dft", "energy_above_hull_meV_per_atom": 10, "magnetic_order": "none"}, "notes_on_the_results": {"notes": ["As cut, the slab has an electric field inside, from a polar cut or from charge that passes between its sides, and it wasn't relaxed. Another termination of this face needn't have one. Such a field tilts a slab's levels, and makes its energy depend on its thickness. So its figures are unreliable, and none is given as a value."], "on_the_method": {"known_error": "None applies, since it gives no value."}}, "run_times": {"this_property": ["The learned potential PET-OMat, first guess at the structure, which DFT may not use (6 atoms): 9 s on 4 vCPUs (Intel Xeon).", "The learned potential PET-OMat, screening and relaxations of candidate slabs, 6 runs (at most 128 atoms): from 61 s (1 face) to 2.6 min (12 faces) on 16 vCPUs, summing to 9.4 min.", "r²SCAN+rVV10 single point, 39 runs: from 6 s (12 atoms, 64 k-points) to 4.8 min (84 atoms, 36 k-points, cell with vacuum) on 16 vCPUs, summing to 38 min.", "r²SCAN+rVV10 single point, 7 runs: from 10 s (6 atoms, 96 k-points) to 16 s (12 atoms, 54 k-points) on 4 vCPUs (AMD EPYC), summing to 80 s.", "r²SCAN+rVV10 relaxation in a fixed cell, 6 runs (cell with vacuum): from 26 s (30 atoms, 6 k-points, 8 steps) to 64 s (48 atoms, 4 k-points, 8 steps) on 16 vCPUs (AMD EPYC), summing to 4.3 min.", "r²SCAN+rVV10 single point with band energies, 3 runs (cell with vacuum): from 68 s (42 atoms, 12 k-points, bands at 22 k-points) to 2.2 min (72 atoms, 9 k-points, bands at 20 k-points) on 16 vCPUs (AMD EPYC), summing to 4.7 min.", "r²SCAN+rVV10 single point with band energies, 2 runs (6 atoms, bands at 1 k-point): 8 s (48 k-points) and 10 s (4×4×4 k-mesh) on 4 vCPUs (AMD EPYC).", "HSE06 single point with band energies (6 atoms, 4×4×4 k-mesh, bands at 2 k-points): 15 s on 16 vCPUs (AMD EPYC).", "HSE06 single point, 3 runs (cell with vacuum): from 44 s (30 atoms, 4 k-points) to 87 s (48 atoms, 4 k-points) on 16 vCPUs (AMD EPYC), summing to 3.3 min.", "Together these used 16 vCPU-hours.", "These runs were for 12 cuts of its faces together."]}}